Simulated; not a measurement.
{"formula": "NiPtZn", "space_group": "Amm2", "property": "relaxed structure and formation energy", "method": {"name": "r²SCAN", "program": "our DFT code", "known_error": "On magnetic metals in our tests, it missed measured formation enthalpies by 0.08 eV per atom and volumes by 2% on average. Its competing phases and elements may have used any of our builds. Put on one zero, their energies agreed within 0.13 meV per atom in nine of ten, but about one magnetic run in fifty ended in another state."}, "notes": ["A learned potential took the relaxation's first steps, and DFT finished it. No distortion of lower symmetry was looked for, except any that an order of spins or orbitals brings, so the crystal may be unstable against one.", "The values with spin–orbit coupling rest on a further run, with no atom moved and the spins started along c. All the others leave it out. In our tests on six compounds, our DFT code and VASP differed by 0.01 eV per atom on average in the coupling's effect on the formation energy.", "The hull is built from a list of measured and predicted phases of these elements, in the same method. Most of those were relaxed by a learned potential and then loosely by DFT, which in a few left the potential's cell as it was.", "In our tests the cohesive energies of 22 transition metals missed by 0.4 eV per atom on average, and a compound carries its elements' errors in proportion.", "The states at the Fermi level are averaged over about 0.1 eV.", "A label such as Ni1 counts that element's sites, in the structure's order.", "The formation energy is relative to ferromagnetic fcc Ni, fcc Pt and hcp Zn.", "Our list of phases has no other structure of this formula, so none was compared."], "caution": "Some of these results are doubtful; see the notes after them.", "values": {"formation_energy_eV_per_atom": -0.324, "energy_above_hull_meV_per_atom": 97, "cohesive_energy_eV_per_atom": 4.26, "band_gap_eV": 0.0, "states_at_fermi_level_per_eV_per_atom": 0.5, "unenhanced_sommerfeld_coefficient_mJ_per_K2_per_mol_of_atoms": 1.18, "density_g_per_cm3": 13.56, "volume_Å3_per_atom": 13.03, "magnetic_order": "ferromagnetic", "kind_of_order_is_decided_in_this_method": false, "net_moment_μB_per_formula_unit": 0.38, "formation_energy_with_spin_orbit_eV_per_atom": -0.312, "band_gap_with_spin_orbit_eV": 0.0, "states_at_fermi_level_with_spin_orbit_per_eV_per_atom": 0.53, "dimensions_of_bonding": 3, "is_polar": true, "nearest_neighbours_Å": {"Ni–Pt": 2.56, "Pt–Zn": 2.56, "Ni–Zn": 2.6}, "neighbours": {"Ni1": "4 Pt (2 at 2.56 and 2 at 2.62 Å), 2 Ni at 2.61 Å and 6 Zn (4 at 2.63 and 2 at 2.70 Å) [cuboctahedron]", "Ni2": "4 Zn (2 at 2.60 and 2 at 2.63 Å), 2 Ni at 2.61 Å and 6 Pt (4 at 2.64 and 2 at 2.71 Å) [cuboctahedron]", "Pt1": "4 Ni (2 at 2.62 and 2 at 2.71 Å), 6 Zn (2 at 2.62 and 4 at 2.64 Å) and 2 Pt at 2.76 Å [cuboctahedron]", "Pt2": "6 Ni (2 at 2.56 and 4 at 2.64 Å), 4 Zn (2 at 2.56 and 2 at 2.68 Å) and 2 Pt at 2.76 Å [cuboctahedron]", "Zn1": "4 Ni (2 at 2.63 and 2 at 2.70 Å), 6 Pt (4 at 2.64 and 2 at 2.68 Å) and 2 Zn at 2.70 Å [cuboctahedron]", "Zn2": "4 Pt (2 at 2.56 and 2 at 2.62 Å), 6 Ni (2 at 2.60 and 4 at 2.63 Å) and 2 Zn at 2.70 Å [cuboctahedron]"}, "lowest_mixture_of_other_formulas": [{"formula": "PtZn", "space_group": "P4/mmm", "share_of_atoms": 0.667, "formation_energy_eV_per_atom": -0.632, "structure_is_from": "the Materials Project"}, {"formula": "Ni", "share_of_atoms": 0.333}], "energy_above_that_mixture_meV_per_atom": 97}, "structure": {"cell": {"a": 3.719, "b": 3.732, "c": 11.262}, "sites": [["Ni", "2a", 0, 0, 0], ["Ni", "2a", 0, 0, 0.3383], ["Pt", "2b", 0.5, 0, 0.1634], ["Pt", "2b", 0.5, 0, 0.8442], ["Zn", "2a", 0, 0, 0.6734], ["Zn", "2b", 0.5, 0, 0.5]], "relaxed_in": "r²SCAN", "before_relaxation": {"source": "a calculated one from the Alexandria database", "space_group": "Amm2", "cell": {"a": 3.762, "b": 3.788, "c": 11.339}, "sites": [["Ni", "2a", 0, 0, 0], ["Ni", "2a", 0, 0, 0.3367], ["Pt", "2b", 0.5, 0, 0.1643], ["Pt", "2b", 0.5, 0, 0.8445], ["Zn", "2a", 0, 0, 0.6727], ["Zn", "2b", 0.5, 0, 0.4999]]}}, "notes_on_the_results": {"notes": ["The magnetic order is undecided, since the lowest states are too close to rank with confidence. DFT often gives a metal weak moments that the real one lacks, so this one's may not be real."]}, "run_times": {"relaxation_and_ground_state": ["The learned potential PET-OMat, first guess at the structure, which DFT may not use (6 atoms): 6 s on 4 vCPUs (AMD EPYC).", "Our DFT code, r²SCAN single point, 11 runs: from 14 s (6 atoms, 400 k-points, light settings) to 1.9 min (12 atoms, 200 k-points, spin-polarised, light settings) on 4 vCPUs (Intel Xeon), summing to 9.3 min.", "Our DFT code, r²SCAN single point, 8 runs (spin-polarised): from 13 s (12 atoms, 288 k-points, light settings) to 49 s (12 atoms, 672 k-points) on 16 vCPUs (Intel Xeon), summing to 3.5 min.", "Our DFT code, r²SCAN relaxation, 3 runs (spin-polarised): from 12 s (6 atoms, 480 k-points, 6 steps) to 96 s (6 atoms, 1,200 k-points, 4 steps) on 16 vCPUs, summing to 2.8 min.", "Our DFT code, r²SCAN single point (12 atoms, 240 k-points, spin-polarised, light settings): 3.5 min on 4 vCPUs (Intel Xeon).", "Our DFT code, r²SCAN single point with band energies (6 atoms, 1,344 k-points, bands at 447 k-points, spin-polarised): 51 s on 16 vCPUs (Intel Xeon).", "Our DFT code, r²SCAN single point with density of states (6 atoms, 256 k-points, 2,048-point k-mesh for the density of states, spin-polarised): 25 s on 16 vCPUs (Intel Xeon).", "Our DFT code, r²SCAN+SOC single point with density of states (6 atoms, 256 k-points, 2,048-point k-mesh for the density of states): 45 s on 16 vCPUs (Intel Xeon).", "Together these used 3.1 vCPU-hours."]}}